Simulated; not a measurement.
{"formula": "La5RhBi2", "space_group": "Pnma", "property": "orbital make-up of the electronic states", "method": {"name": "r²SCAN+rVV10, with Löwdin's projections of the states", "program": "our DFT code", "known_error": "In our tests on 61 crystals, our DFT code and VASP agreed within 0.05 eV on a centre and 1 point on a share nine times in ten, but another choice of orbitals often changes a share by 10 to 60% of itself, and typically moves a centre by 0.1 eV, or by 0.3 for an early metal's d and 0.7 for a metal's p."}, "notes": ["Our DFT code projects the states on free atoms' orbitals, made orthogonal by Löwdin's method, and our own script averages over energy, so counts and shares are approximate.", "The values leave out spin–orbit coupling."], "caution": "The crystal's structure or ground state is in some doubt; see the notes after the results.", "values": {"filled_shells": null, "shares_at_the_fermi_level_percent": null}, "structure": {"cell": {"a": 12.981, "b": 9.317, "c": 8.446}, "sites": [["La", "4c", 0.0036, 0.25, 0.046], ["La", "4c", 0.1954, 0.25, 0.6201], ["La", "4c", 0.2994, 0.25, 0.1456], ["La", "8d", 0.0626, 0.5396, 0.3128], ["Rh", "4c", 0.0121, 0.25, 0.43], ["Bi", "8d", 0.1743, 0.0067, 0.9207]], "relaxed_in": "r²SCAN+rVV10", "starting_structure": "a calculated one from the Alexandria database"}, "ground_state": {"method": "r²SCAN+rVV10", "program": "our DFT code", "energy_above_hull_meV_per_atom": 0, "magnetic_order": "ferromagnetic", "kind_of_order_is_decided_in_this_method": false}, "notes_on_the_results": {"notes": ["A run for this analysis departs from the ground state's: a moment differs by 0.19 μB. So one of the two isn't converged, or they are in different states. For that reason its figures, which follow, don't count as the crystal's values. Filled states per atom, of the shells that this analysis covers, with their centre, and in brackets their mean energies around the 10% and the 90% mark: La 5d, 2.1 electrons at −1.82 eV (−4.28 to −0.20); La 4f, 0.2 electrons at −1.68 eV (−3.10 to −0.14); Rh 4d, 8.2 electrons at −2.78 eV (−3.15 to −2.30); Bi 6s, 1.6 electrons at −10.98 eV (−11.18 to −10.83); Bi 6p, 3.6 electrons at −2.57 eV (−3.52 to −1.71). Energies are from the Fermi level, and states are counted down to −12 eV, or −17 for La 5d, Bi 6s and Bi 6p. A shell may have gaps between its marks, and a little weight in a distant band can pull either one far out. The d shell of La is wide enough to take in part of its neighbours' states, so its count can be too high. The f shell of La is empty in the free atom, so what is counted in it is mixed in from other states, and depends much on the projection.", "A run for this analysis departs from the ground state's: a moment differs by 0.19 μB. So one of the two isn't converged, or they are in different states. For that reason its figures, which follow, don't count as the crystal's values. States at the Fermi level, per eV and per atom of each element: La 5d 0.917, La 4f 0.097, Rh 4d 0.248, Bi 6s 0.008 and Bi 6p 0.116. So the states there are 71% La 5d, 8% La 4f, 4% Rh 4d, 4% Bi 6p and 13% in other orbitals. The d shell of La is wide enough to take in part of its neighbours' states, so its share can be too high. The f shell of La is empty in the free atom, so its share depends much on the projection. All the states, of both spins, per eV and atom: 0.802 at the Fermi level. Below it they average 0.927 over 0.3 eV and 0.503 over 1.5 eV, and above it 0.961 and 1.227. Within 1.5 eV of the Fermi level, and averaged over about 0.1 eV, that density is highest (2.11) at the upper end of that range. It is lowest (0.019) at −1.30 eV.", "The remaining notes are on the crystal's structure and ground state.", "The magnetic order is undecided, since a rougher run with opposed spins, which are slight within the atomic spheres, ended near or below parallel spins and wasn't followed up. DFT often gives a metal weak moments that the real one lacks, so this one's may not be real."]}, "run_times": {"this_property": ["Our DFT code, r²SCAN+rVV10 single point with density of states, 4 runs (32 atoms, 280-point k-mesh for the density of states, spin-polarised): from 13 min (60 k-points) to 46 min (210 k-points) on 16 vCPUs (Intel Xeon), summing to 2.0 h."]}}